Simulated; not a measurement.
{"formula": "CdCl2·2H2O", "space_group": "C2/m", "property": "Bader charges", "method": {"name": "r²SCAN+rVV10, with Bader's analysis of the density", "program": "our DFT code", "known_error": "In our tests on over 100 crystals, our DFT code's and VASP's mean charges of an element differed by 0.01 e in the median, and by about 0.3 e at most, in perchlorates, where our DFT code's match a calculation with all the electrons."}, "notes": ["A Bader charge is not an oxidation state: in a salt it's usually smaller, and in an alloy it also counts how the atoms share the space.", "Our own script averages the atoms' charges, and gives any maximum of the density on a bond between two like atoms of a non-metal or metalloid to those atoms.", "The remaining notes are on the crystal's structure and ground state.", "The gap in r²SCAN+rVV10 is typically 20 to 30% too narrow, by our tests."], "structure": {"cell": {"a": 7.264, "b": 9.011, "c": 3.762, "beta": 97.33}, "sites": [["Cd", "2a", 0, 0, 0], ["O", "4g", 0, 0.2523, 0], ["H", "8j", 0.0805, 0.3165, 0.159], ["Cl", "4i", 0.2526, 0, 0.5566]], "relaxed_in": "r²SCAN+rVV10", "starting_structure": "a calculated one from the Open Quantum Materials Database"}, "values": {"mean_charges_e": {"Cd": 1.32, "O": -1.23, "H": 0.62, "Cl": -0.67}, "mean_basin_volumes_Å3": {"Cd": 15.1, "O": 18.9, "H": 2.2, "Cl": 30.2}}, "ground_state": {"method": "r²SCAN+rVV10", "program": "our DFT code", "energy_above_hull_meV_per_atom": 8, "magnetic_order": "none"}, "run_times": {"this_property": ["Our DFT code, r²SCAN+rVV10 single point with Bader charges (9 atoms, 336 k-points): 22 s on 4 vCPUs (Intel Xeon)."]}}